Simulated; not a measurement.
{"formula": "SrGd2O4", "space_group": "Fd-3m", "property": "lattice thermal conductivity", "of": {"temperature_K": 300}, "method": {"name": "the phonons' Boltzmann equation with three-phonon, four-phonon and isotope scattering but none by spins, and wave-like tunnelling between branches, on forces from r²SCAN", "program": "The DFT code, phono3py 4.13 and FourPhonon 1.3, with our own scripts for the force constants", "known_error": "In our test of r²SCAN near 300 K on 44 crystals that are bonded in three dimensions, it lay typically 13% above single crystals' measured values and 50% above polycrystals', and one in ten was off by a factor of 2. None of those was a metal or a magnet, or held hydrogen."}, "notes": ["The crystal is taken as perfectly ordered, and any mixing of its elements on one kind of site, as in a solid solution, would usually lower the conductivity, and greatly if their masses differ widely.", "The conductivity is a mean over directions, for the perfect lattice as it is at 0 K, whether or not that survives to this temperature.", "The force constants were fitted to the forces in 44 randomly displaced supercells, with Born charges found by perturbation theory with PBEsol, on the crystal as relaxed in that.", "The strongest bonds set the cubic forces' share, which says little of a loosely held atom.", "The carriers' medians are weighted by the heat that each mode carries, and that of the free path needn't be the product of the other two. These medians follow whichever modes still carry the heat, so more scattering can raise them.", "Branches are counted from the lowest at each wavevector.", "The phonons' mesh has 729 wavevectors, and a listed mode's share of the heat is that of all its equivalent wavevectors together. The modes nearest Γ also stand for the longer waves that the mesh misses, so their shares, and those of the lowest frequencies, depend on the mesh.", "Tunnelling between branches is in the conductivity, and is left out of the shares of the heat and of the medians.", "The grains' walls are taken to scatter every phonon.", "The heat capacity and the diffusivity too are the vibrations' alone.", "Wavevectors q are in the reciprocal axes of the conventional cell.", "The remaining notes are on the crystal's structure and ground state.", "The gap in r²SCAN is typically 20 to 30% too narrow, by our tests.", "r²SCAN can choose the wrong magnetic order, or give one to a crystal that really has none."], "structure": {"origin_choice": 2, "cell": {"a": 9.913}, "sites": [["Sr", "8a", 0.125, 0.125, 0.125], ["Gd", "16d", 0.5, 0.5, 0.5], ["O", "32e", 0.2661, 0.2661, 0.2661]], "relaxed_in": "r²SCAN", "starting_structure": "a guess, made by putting other elements into a known structure and scaling its cell"}, "values": {"conductivity_W_per_m_K": 12, "isotopically_pure_conductivity_W_per_m_K": 12, "conductivity_in_100_nm_grains_W_per_m_K": 5.4, "frequency_below_which_heat_is_carried_in_100_nm_grains_cm-1": {"50%": 61, "90%": 158}, "percent_of_heat_by_the_lowest_three_branches_in_100_nm_grains": 65, "lattice_thermal_diffusivity_mm2_per_s": 5.8, "isochoric_heat_capacity_MJ_per_m3_K": 2.03, "heat_carriers": {"median_free_path_nm": 140, "median_speed_km_per_s": 2.6, "median_lifetime_ps": 46, "percent_of_heat_capacity_that_carries_half_the_heat": 0.77}, "frequency_below_which_heat_is_carried_cm-1": {"50%": 43, "90%": 107}, "percent_of_heat_by_frequency_cm-1": {"0 to 20": 8, "20 to 40": 38, "40 to 60": 23, "60 to 80": 14, "80 to 100": 5, "100 to 120": 3, "120 to 140": 2, "140 to 160": 2, "over 160": 4}, "percent_of_heat_by_branch": {"1": 26, "2": 30, "3": 26, "4": 1, "5": 1, "6": 5, "7 to 42": 10}, "modes_that_carry_the_most_heat": [{"branch": 3, "at": "q = (1/9, 1/9, 1/9)", "equivalent_wavevectors": 8, "frequency_cm-1": 35, "speed_km_per_s": 5.2, "lifetime_ps": 120, "percent_of_heat": 10.2}, {"branch": 3, "at": "q = (2/9, 0, 0)", "equivalent_wavevectors": 6, "frequency_cm-1": 36, "speed_km_per_s": 4.8, "lifetime_ps": 130, "percent_of_heat": 6.0}, {"branch": 1, "at": "q = (1/3, 1/9, 1/9)", "equivalent_wavevectors": 24, "frequency_cm-1": 31, "speed_km_per_s": 2.8, "lifetime_ps": 80, "percent_of_heat": 4.0}, {"branch": 1, "at": "q = (1/9, 1/9, 1/9)", "equivalent_wavevectors": 8, "frequency_cm-1": 15, "speed_km_per_s": 2.2, "lifetime_ps": 260, "percent_of_heat": 3.8}, {"branch": 2, "at": "q = (1/9, 1/9, 1/9)", "equivalent_wavevectors": 8, "frequency_cm-1": 15, "speed_km_per_s": 2.2, "lifetime_ps": 260, "percent_of_heat": 3.8}, {"branch": 3, "at": "q = (1/3, 1/9, 1/9)", "equivalent_wavevectors": 24, "frequency_cm-1": 61, "speed_km_per_s": 4.5, "lifetime_ps": 29, "percent_of_heat": 3.7}, {"branch": 3, "at": "q = (2/9, 2/9, 0)", "equivalent_wavevectors": 12, "frequency_cm-1": 54, "speed_km_per_s": 4.7, "lifetime_ps": 43, "percent_of_heat": 3.2}, {"branch": 2, "at": "q = (2/9, 2/9, 0)", "equivalent_wavevectors": 12, "frequency_cm-1": 30, "speed_km_per_s": 2.8, "lifetime_ps": 110, "percent_of_heat": 3.1}], "heat_capacity_weighted_anharmonic_linewidth_percent_of_frequency": 2.0, "cubic_forces_at_classical_thermal_displacements_percent_of_harmonic": 16, "four_phonon_percent_of_heat_carrying_phonons_scattering": 4, "tunnelling_percent_of_conductivity": 4}, "ground_state": {"method": "r²SCAN", "program": "dft", "energy_above_hull_meV_per_atom": 26, "magnetic_order": "antiferromagnetic"}, "notes_on_the_results": {"notes": ["The forces are those of the antiferromagnetic state that was calculated, at 0 K. Its spins then have less symmetry than the crystal, so the fit averages the force constants over their domains, and misses the harmonic forces by 1.4%. Heat that the spins carry is left out, and so is their scattering of phonons. That scattering would lower the lattice's part, above all where the spins are disordered. In our test at 300 K, MnF₂, MnO and MnTe, and NiO and Fe₂O₃ with a U, came out at 0.7 to 1.4 times their measured conductivities, but Cr₂O₃ at 3.4 times.", "The conductivity would be 4% higher without four-phonon scattering, and 1% lower in the relaxation-time approximation.", "Our own correction for the longest sound waves, which phono3py's mesh samples poorly, gives 14% of the conductivity.", "Tunnelling isn't calculated again for the mean values without four-phonon scattering, with one isotope of each element and in grains, but is held at 0.42 W/(m K).", "By the fitted force constants, the lowest optical mode at Γ is 73 cm⁻¹, with 96% of its kinetic energy on Gd; and the lowest mode of the waves that double the cell, at L, is 51 cm⁻¹, moving the atoms mostly across the wavevector, with 78% of its kinetic energy on Gd and 12% on O.", "A separate calculation of its harmonic spectrum, by frozen waves, found no imaginary mode at its own wavevectors.", "The remaining notes are on the crystal's structure and ground state.", "The crystal lies 26 meV per atom above another structure of this formula, a measured one (COD 1532402) in space group Pnma."]}, "run_times": {"this_property": ["Drawing of randomly displaced supercells: 1 s on 4 vCPUs (AMD EPYC).", "r²SCAN single point, 30 runs (spin-polarised): from 17 s (70 atoms, 2 k-points) to 75 s (70 atoms, 9 k-points) on 16 vCPUs (AMD EPYC), summing to 14 min.", "r²SCAN single point, 18 runs (spin-polarised): from 32 s (42 atoms, 4 k-points) to 49 s (56 atoms, 2 k-points) on 4 vCPUs (AMD EPYC), summing to 13 min.", "PBEsol single point, 2 runs (14 atoms, spin-polarised): 16 s (4×4×4 k-mesh) and 23 s (192 k-points) on 4 vCPUs (AMD EPYC).", "PBEsol relaxation (14 atoms, 4×4×4 k-mesh, spin-polarised, 6 steps): 12 s on 16 vCPUs (AMD EPYC).", "PBEsol single point with band energies (14 atoms, 192 k-points, bands at 51 k-points, spin-polarised): 16 s on 16 vCPUs (AMD EPYC).", "PBEsol single point with band energies (14 atoms, 192 k-points, bands at 8 k-points, spin-polarised): 27 s on 4 vCPUs (AMD EPYC).", "PBEsol DFPT permittivity and Born charges with their ground state (14 atoms, 75 k-points, spin-polarised): 2.2 min on 16 vCPUs (AMD EPYC).", "phono3py and FourPhonon, phonon Boltzmann transport with three-phonon scattering and randomly sampled four-phonon processes, after a fit of force constants to given forces (14 atoms, 729 three-phonon q-points): 91 s on 16 vCPUs (AMD EPYC).", "Together these used 5.9 vCPU-hours."]}}